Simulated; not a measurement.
{"formula": "Y2AuZn3", "space_group": "Fmmm", "property": "orbital make-up of the electronic states", "method": {"name": "r²SCAN, with Löwdin's projections of the states", "program": "our DFT code", "known_error": "In our tests on 61 crystals, our DFT code and VASP agreed within 0.05 eV on a centre and 1 point on a share nine times in ten, but another choice of orbitals often changes a share by 10 to 60% of itself, and typically moves a centre by 0.1 eV, or by 0.3 for an early metal's d and 0.7 for a metal's p."}, "notes": ["Our DFT code projects the states on free atoms' orbitals, made orthogonal by Löwdin's method, and our own script averages over energy, so counts and shares are approximate.", "A shell's centre is the mean energy of the middle 80% of its filled states, over all its element's atoms, and its marks are the means around their 10% and 90% points. Its count includes its share of the bonds, so a formally empty shell has one too.", "In our tests against measurement (in arXiv:1505.05245 and arXiv:2007.11150), r²SCAN put the d states of Zn and Cd 1.6 to 3.2 eV too high.", "Energies are from the Fermi level, and states are counted down to −12 eV, or −17 for Y 4d and Zn 3d. A shell may have gaps between its marks, so its centre is a mean and needn't be a level. Weight in a distant band can pull a mark far out, and the centre too.", "Densities of states are of both spins, and are converged to about 5%, except beside narrow peaks and in dips. Those at the Fermi level are averaged over about 0.1 eV, so beside a steep edge they take in its tail.", "The d shell of Y is wide enough to take in part of the neighbours' states, so its weight in the filled states and at the Fermi level can be too high.", "These states are calculated without spin–orbit coupling, which would split Au 5d."], "caution": "Some of these results are doubtful; see the notes after them.", "structure": {"cell": {"a": 7.027, "b": 8.916, "c": 15.504}, "sites": [["Y", "8f", 0.25, 0.25, 0.25], ["Y", "8g", 0.2451, 0, 0], ["Au", "8i", 0, 0, 0.1671], ["Zn", "8i", 0, 0, 0.3368], ["Zn", "16m", 0, 0.2454, 0.4184]], "relaxed_in": "r²SCAN", "starting_structure": "a calculated one from the Alexandria database"}, "values": {"filled_shells": {"Y 4d": {"electrons_per_atom": 2.5, "centre_eV": -2.13, "lower_mark_eV": -5.9, "upper_mark_eV": -0.2}, "Au 5d": {"electrons_per_atom": 9.6, "centre_eV": -4.95, "lower_mark_eV": -6.0, "upper_mark_eV": -4.2}, "Zn 3d": {"electrons_per_atom": 9.9, "centre_eV": -7.29, "lower_mark_eV": -7.6, "upper_mark_eV": -6.8}}, "states_at_the_fermi_level_per_eV_per_atom": 0.59, "mean_states_per_eV_per_atom_in_ranges_from_the_fermi_level": {"−1.5 to 0 eV": 0.56, "−0.3 to 0 eV": 0.71, "0 to 0.3 eV": 0.51, "0 to 1.5 eV": 0.53}, "shares_at_the_fermi_level_percent": {"Y 4d": 58, "Au 5d": 2, "Zn 3d": 1, "the rest": 40}, "states_at_the_fermi_level_per_eV_per_atom_of_its_element": {"Y 4d": 1.02, "Au 5d": 0.066, "Zn 3d": 0.01}}, "ground_state": {"method": "r²SCAN", "program": "our DFT code", "energy_above_hull_meV_per_atom": 13, "magnetic_order": "none"}, "notes_on_the_results": {"notes": ["Within 1.5 eV of the Fermi level the density of states, per eV and atom and averaged over about 0.1 eV, is highest (0.75) at −0.20 eV. It stays above half of that from −1.28 to +1.48 eV. Within 1.5 eV of the Fermi level it is lowest (0.30) at the lower end of that range.", "The rest of the states lies in shells that aren't named, such as most elements' outer s, or in no orbital, as between the atoms. At the Fermi level it is so large that the named shells are a poor description. Most metals' empty p shells aren't projected on, so their neighbours' counts and shares take in part of that weight."]}, "run_times": {"this_property": ["Our DFT code, r²SCAN single point with density of states (12 atoms, 7×7×7 k-mesh, 13×13×13 k-mesh for the density of states): 46 s on 16 vCPUs (AMD EPYC)."]}}